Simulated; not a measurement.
{"formula": "Sm(NO3)3·6H2O", "space_group": "P-1", "property": "band gap", "method": {"name": "HSE06, without phonons or spin–orbit coupling", "program": "our DFT code", "known_error": "In our tests on crystals of molecules or rare-gas atoms, HSE06's gap was 2 to 4.6 eV narrower than our G₀W₀'s and 3.8 narrower than one measured band gap, though 0.3 above one edge of absorption."}, "notes": ["The nitrate ion also absorbs light near 4.1 eV, by an excitation within the ion, which a band gap leaves out (in water at 303 nm: Holliman et al., 2017, Sci. Rep. 7, 11105).", "Real 4f levels can lie within the gap, and absorb light below it.", "Coordinates of k are in the reciprocal axes of the conventional cell.", "The remaining notes are on the crystal's structure and ground state.", "Sm is calculated as trivalent, with its 4f electrons held in the core, so their moment and levels are left out. Its PAW file is pslibrary's, regenerated with an added f projector that was set by agreement with VASP.", "Sm's empty 4f level may really lie below the conduction band, and narrow the gap."], "caution": "The crystal's structure or ground state is in some doubt; see the notes after the results.", "values": {"band_gap_eV": 5.39, "gap_type": "direct", "valence_top_at": "zone-boundary point k = (0, 0.5, 0)", "conduction_bottom_at": "zone-boundary point k = (0, 0.5, 0)", "least_direct_gap_eV": 5.39}, "structure": {"cell": {"a": 6.563, "b": 9.065, "c": 11.473, "alpha": 108.31, "beta": 92.1, "gamma": 113.12}, "sites": [["N", "2i", 0.0515, 0.2292, 0.3139], ["N", "2i", 0.256, 0.3308, 0.6764], ["N", "2i", 0.2669, 0.3383, 1.0057], ["H", "2i", 0.1731, 0.6307, 0.8033], ["H", "2i", 0.2307, 0.0344, 0.0089], ["H", "2i", 0.2442, 0.024, 0.5127], ["H", "2i", 0.1902, 0.5955, 0.4708], ["H", "2i", 0.2396, 0.6099, 0.1158], ["H", "2i", 0.2534, 0.8604, 0.9758], ["H", "2i", 0.2702, 0.8514, 0.4531], ["H", "2i", 0.394, 0.6684, 0.8851], ["H", "2i", 0.4537, 0.7597, 0.2105], ["H", "2i", 0.4275, 0.6603, 0.4387], ["H", "2i", 0.4428, 0.8187, 0.6334], ["H", "2i", 0.4451, 0.8375, 0.7763], ["Sm", "2i", 0.1014, 0.9048, 0.2261], ["O", "2i", 0.0215, 0.3609, 0.3483], ["O", "2i", 0.0528, 0.1557, 0.2003], ["O", "2i", 0.0792, 0.1596, 0.3891], ["O", "2i", 0.1071, 0.3662, 0.7275], ["O", "2i", 0.1205, 0.3862, 0.9821], ["O", "2i", 0.2299, 0.9491, 0.043], ["O", "2i", 0.2611, 0.1899, 0.6738], ["O", "2i", 0.2533, 0.1957, 0.9318], ["O", "2i", 0.2444, 0.9423, 0.4342], ["O", "2i", 0.2987, 0.7267, 0.1761], ["O", "2i", 0.3034, 0.7229, 0.8635], ["O", "2i", 0.3239, 0.6999, 0.4839], ["O", "2i", 0.3901, 0.4258, 0.6315], ["O", "2i", 0.4209, 0.427, 0.0972], ["O", "2i", 0.4851, 0.1026, 0.2801]], "relaxed_in": "r²SCAN+rVV10", "starting_structure": "a calculated one from the Materials Project"}, "ground_state": {"method": "r²SCAN+rVV10", "program": "our DFT code", "energy_above_hull_meV_per_atom": 0, "band_gap_eV": 3.9, "magnetic_order_without_4f_moments": "none"}, "notes_on_the_results": {"notes": ["The remaining notes are on the crystal's structure and ground state.", "Learned potentials relaxed some other structures of this formula and put them higher, and DFT didn't calculate them, so one may still be lower."]}, "run_times": {"this_property": ["Our DFT code, HSE06 single point with band energies (62 atoms, 12 k-points, bands at 6 k-points): 5.0 min on 16 vCPUs (AMD EPYC)."]}}